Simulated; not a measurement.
{"formula": "Cr4RhIr3", "space_group": "Pmma", "property": "orbital make-up of the electronic states", "method": {"name": "r²SCAN, with Löwdin's projections of the states", "program": "our DFT code", "known_error": "In our tests on 61 crystals, our DFT code and VASP agreed within 0.05 eV on a centre and 1 point on a share nine times in ten, but another choice of orbitals often changes a share by 10 to 60% of itself, and typically moves a centre by 0.1 eV, or by 0.3 for an early metal's d and 0.7 for a metal's p."}, "notes": ["Our DFT code projects the states on free atoms' orbitals, made orthogonal by Löwdin's method, and our own script averages over energy, so counts and shares are approximate.", "A shell's centre is the mean energy of the middle 80% of its filled states, over all its element's atoms, and its marks are the means around their 10% and 90% points. Its count includes its share of the bonds, so a formally empty shell has one too.", "Energies are from the Fermi level, and states are counted down to −12 eV, or −17 for Cr 3d. A shell may have gaps between its marks, so its centre is a mean and needn't be a level. Weight in a distant band can pull a mark far out, and the centre too.", "Densities of states are of both spins, and are converged to about 5%, except beside narrow peaks and in dips. Those at the Fermi level are averaged over about 0.1 eV, so beside a steep edge they take in its tail.", "The rest of the states lies in shells that aren't named, such as most elements' outer s, or in no orbital, as between the atoms. Most metals' empty p shells aren't projected on, so their neighbours' counts and shares take in part of that weight.", "These states are calculated without spin–orbit coupling, which would split Ir 5d.", "The remaining notes are on the crystal's structure and ground state.", "r²SCAN puts the magnetic metals Cr, Fe and Co too low in energy beside many of their compounds, so one that has been made can seem unstable, most of all where that element is among its competing phases.", "r²SCAN can give a metal moments that are too large, or that the real one lacks, and can choose the wrong order.", "r²SCAN's large moments on Cr made several metals' volumes over 5% too large in our tests."], "structure": {"cell": {"a": 8.653, "b": 5.469, "c": 4.599}, "sites": [["Cr", "4g", 0, 0.2505, 0], ["Cr", "4k", 0.25, 0.2504, 0.351], ["Rh", "2c", 0, 0, 0.5], ["Ir", "2d", 0, 0.5, 0.5], ["Ir", "2e", 0.25, 0, 0.8591], ["Ir", "2f", 0.25, 0.5, 0.8547]], "relaxed_in": "r²SCAN", "starting_structure": "a calculated one from the Alexandria database"}, "values": {"filled_shells": {"Cr 3d": {"electrons_per_atom": 5.0, "centre_eV": -2.09, "lower_mark_eV": -4.8, "upper_mark_eV": -0.4}, "Rh 4d": {"electrons_per_atom": 8.3, "centre_eV": -2.96, "lower_mark_eV": -5.1, "upper_mark_eV": -0.9}, "Ir 5d": {"electrons_per_atom": 7.9, "centre_eV": -3.3, "lower_mark_eV": -5.4, "upper_mark_eV": -0.9}}, "states_at_the_fermi_level_per_eV_per_atom": 0.76, "mean_states_per_eV_per_atom_in_ranges_from_the_fermi_level": {"−1.5 to 0 eV": 1.3, "−0.3 to 0 eV": 1.02, "0 to 0.3 eV": 0.93, "0 to 1.5 eV": 0.64}, "shares_at_the_fermi_level_percent": {"Cr 3d": 50, "Ir 5d": 24, "Rh 4d": 8, "the rest": 18}, "states_at_the_fermi_level_per_eV_per_atom_of_its_element": {"Cr 3d": 0.75, "Rh 4d": 0.49, "Ir 5d": 0.48}}, "ground_state": {"method": "r²SCAN", "program": "our DFT code", "energy_above_hull_meV_per_atom": 22, "magnetic_order": "antiferromagnetic"}, "notes_on_the_results": {"notes": ["Within 1.5 eV of the Fermi level the density of states, per eV and atom and averaged over about 0.1 eV, is highest (1.49) at −1.10 eV. Within 1.5 eV of the Fermi level it is lowest (0.49) at +0.80 eV."]}, "run_times": {"this_property": ["Our DFT code, r²SCAN single point with density of states (32 atoms, 112 k-points, 672-point k-mesh for the density of states, spin-polarised): 5.5 min on 16 vCPUs (Intel Xeon)."]}}